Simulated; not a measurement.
{"material": "a (111) superlattice of perovskite BaTiO₃ and BaZrO₃, with 1 and 1 planes of cations in turn, stress-free", "wanted": "its permittivity, soft modes and gap, as a capacitor's dielectric", "series": ["a (111) superlattice of perovskite BaTiO₃ and another oxide, with 1 and 1 planes of cations in turn, stress-free: that oxide changes", "a (hkl) superlattice of perovskite BaTiO₃ and BaZrO₃, with 1 and 1 planes of cations in turn, stress-free: the layers' plane changes", "a (111) superlattice of perovskite BaTiO₃ and BaZrO₃, stress-free: the number of planes of each changes"], "method": "Plane-wave PAW DFT in VASP 6.6.1 (a patched build, r10), at 0 K and without spin, in a neutral periodic cell, Ba₈Ti₄Zr₄O₂₄. It has a cutoff of 600 eV, mostly the GW potentials, a correction for Pulay stress, and 8 k-points, moved a quarter of a step off Γ. The learned potential PET-MAD searched for distortions from 34 shaken starts, and PBEsol relaxed its lowest minimum. Each functional relaxed the atoms and the lattice itself, and went on downhill wherever a vibration at Γ was unstable, alone or with a strain, whose stiffness was taken from the learned potential. So only distortions with this cell's period were tried. Force constants are by central differences: along all 117 directions in PBEsol, and along the soft and polar ones (21 in r²SCAN+rVV10 and 21 in the LDA) in the others, with PBEsol's between the rest. Optical permittivities and Born charges are by perturbation theory, which VASP doesn't have for meta-GGAs. So each permittivity that is labelled r²SCAN+rVV10 has that functional's structure and forces, but PBEsol's optical part and Born charges on that structure. For fields of 1 MV/cm, the atoms are relaxed at fixed strain under the field's forces on their zero-field Born charges, with the symmetry that the field leaves. Gaps are on a finer mesh through Γ. A hybrid's is for the r²SCAN+rVV10 structure, as PBEsol's gap there plus the hybrid's change from it on a coarse mesh. The dielectric-dependent hybrid is PBE0 with its share of exact exchange set to 1 over PBEsol's mean optical permittivity there.", "definitions": "Permittivities are relative and at fixed strain, for one domain with classical ions at 0 K, and have no part from moving walls, hopping defects or carriers. a, b and c are the conventional axes of the ideal perovskite structure, as this cell deforms them. Where it shears them, values along a, b and c are along the three perpendicular directions that lie nearest to them. A mean is a third of the trace. A numerical range is for every force constant being 0.1 eV/Å² stiffer or softer, and a permittivity is given as over a value where a direction that carries a dipole is too flat to resolve. The permittivity between two fields is the change in electric displacement over the change in field, each applied to the relaxed cell. An axis's soft mode is the lowest transverse vibration that gives at least a tenth of the ions' permittivity along it, or else the one that gives most. Where several give about a tenth, a slight change in the forces can change which that is. A negative frequency is an imaginary one. A polar distortion is one that allows a polarisation which the ions on their ideal sites wouldn't, and may be only a dopant's off-centring. Shifts are from the nearest ideal sites, less the anions' mean shift. Their polarisation has no part from the electrons, and includes that of the atoms that move around a dopant or vacancy, which isn't ferroelectricity. Space groups hold within 0.012 Å, and coordinations are Hoppe's effective ones. A cell's framework is the bonds of the cations on Ti's sites, up to 1.3 times each one's mean length. The cell counts as its phase while it keeps most of the ideal framework's bonds, gains few others, and keeps roughly its shape, so it may be tilted, distorted, or rebuilt around a dopant.", "known_errors": ["Against measurements, where the first method is judged by marks that were set beforehand. In these checks alone, a cell with any polar distortion counts as having a 1/ε of 0, since none of the measured crystals is ferroelectric.", "1/ε of titanates and KTaO₃ at room temperature, in r²SCAN+rVV10, PBEsol and the LDA: 5 values are off by a mean 46%, 61% and 32%, or with signs −43%, −61% and −12% (mark 20%). That misses. Scored again afterwards, with each polar cell's own permittivity: 5 values are off by a mean 36%, 42% and 32%, or with signs −33%, −41% and −12%.", "1/ε of rutile, titanates and BaZrO₃ under 50 K, in r²SCAN+rVV10, PBEsol and the LDA: 6 values are off by a mean 32%, 49% and 31%, or with signs −27%, −49% and −2.7% (mark 20%). That misses.", "1/ε between undoped oxides or their axes, in r²SCAN+rVV10, PBEsol and the LDA: 20 changes are off by 23%, 24% and 26% of their mean size (mark 50%); the sign is right in 20, 20 and 20 of 20 (mark 80%). That passes. Scored again afterwards, with each polar cell's own permittivity: 20 changes are off by 24%, 26% and 26% of their mean size; the sign is right in 20, 19 and 20 of 20.", "Whether a crystal, alloy or strained film is ferroelectric when cold, in r²SCAN+rVV10, PBEsol and the LDA: it's right in 17, 15 and 17 of 19 (mark 80%). That passes.", "SrTiO₃'s permittivity between ±1 MV/cm at room temperature, from a fit that is probably extrapolated, and which of two directions in rutile a field lowers more, in r²SCAN+rVV10, PBEsol and the LDA: 1 value is off by 39%, 54% and 17%, or with signs 39%, 54% and 17% (mark 30%); the sign is right in 1, 1 and 1 of 1 (mark 100%). That misses.", "Undoped oxides' soft modes at room temperature, in r²SCAN+rVV10, PBEsol and the LDA: 11 values are off by a mean 17%, 27% and 15%, or with signs −14%, −27% and −9% (mark 15%). That misses.", "Undoped oxides' lattice constants at room temperature, in r²SCAN+rVV10, PBEsol and the LDA: 12 values are off by a mean 0.2%, 0.3% and 1.2%, or with signs −0.2%, −0.3% and −1.2% (mark 0.5%). That passes.", "Undoped oxides' optical permittivity, which for the first method is PBEsol's on its structure, in r²SCAN+rVV10, PBEsol and the LDA: 7 values are off by a mean 15%, 16% and 15%, or with signs 15%, 16% and 15% (mark 10%). That misses.", "Undoped oxides' gaps, mostly optical ones, in HSE06, the dielectric-dependent hybrid, r²SCAN+rVV10, PBEsol and the LDA: 18 values are off by a mean 8%, 6%, 29%, 42% and 40%, or with signs −2.6%, 3.0%, −29%, −42% and −40% (mark 10%); 11 changes are off by 38%, 20%, 38%, 48% and 43% of their mean size (mark 50%); the sign is right in 10, 11, 10, 9 and 10 of 11 (mark 80%). That passes.", "No superlattice has a check against measurements.", "A ferroelectric cell's permittivity is that of one frozen domain. So a dopant or strain that makes it more polar can lower it here, and yet raise it at room temperature, by bringing the Curie point nearer. No such permittivity has a check against measurements.", "A finer k-mesh moved a soft mode's force constant by up to 0.1 eV/Å² in rutile, anatase and SrTiO₃, which is about 3% of a permittivity of 100, and 30% of one of 1,000. Equivalent axes can differ by as much. Four cases were repeated whole on finer meshes, which moved their gaps by under 1%.", "In the first 63 repeats in Quantum ESPRESSO, with other potentials, PBEsol's 1/ε differed by a median 3%. Soft crystals differed more: KTaO₃'s permittivity was about 330 here and 2,500 there, and BaO's 109 and 75.", "The learned potential slightly favours polar forms. Of the first 135 cells that were searched again from another seed, two ended lower, by 1 and 4 meV per formula unit. "], "static_permittivity_normal_to_the_layers": {"r²SCAN+rVV10": 98.7, "PBEsol": 117, "LDA": 88.2}, "static_permittivity_along_a_b_c": {"r²SCAN+rVV10": [98.7, 98.7, 98.7], "PBEsol": [117, 117, 117], "LDA": [88.2, 88.2, 88.2]}, "mean_static_permittivity": {"r²SCAN+rVV10": 98.7, "PBEsol": 117, "LDA": 88.2}, "optical_permittivity_along_a_b_c": {"PBEsol on the r²SCAN+rVV10 structure": [5.68, 5.68, 5.68], "PBEsol": [5.68, 5.68, 5.68], "LDA": [5.66, 5.66, 5.66]}, "normal to the layers": {"static_permittivity's_numerical_range": {"r²SCAN+rVV10": [94.8, 103], "PBEsol": [111, 124], "LDA": [85.0, 91.8]}, "permittivity_between_fields_of_±1_MV_per_cm": {"r²SCAN+rVV10": 93.5, "PBEsol": 112, "LDA": 82.3}, "polarisation_gained_in_each_field_uC_per_cm2": {"r²SCAN+rVV10": [8.19, 8.19], "PBEsol": [9.86, 9.86], "LDA": [7.2, 7.2]}, "energy_stored_in_each_field_J_per_cm3": {"r²SCAN+rVV10": [3.95, 3.95], "PBEsol": [4.7, 4.7], "LDA": [3.52, 3.52]}}, "soft_mode_along_a_b_c_per_cm": {"r²SCAN+rVV10": [138, 138, 138], "PBEsol": [121, 121, 121], "LDA": [133, 133, 133]}, "its_share_of_the_ions'_permittivity": {"r²SCAN+rVV10": [0.79, 0.79, 0.79], "PBEsol": [0.78, 0.78, 0.78], "LDA": [0.63, 0.63, 0.63]}, "the_cell's_lowest_and_highest_optical_vibration_per_cm": {"PBEsol": [92, 777]}, "gap_eV": {"r²SCAN+rVV10": 2.82, "PBEsol": 2.38, "LDA": 2.4, "HSE06": 3.91, "dielectric-dependent hybrid": 3.98}, "dielectric-dependent_hybrid's_share_of_exact_exchange": 0.176, "space_group": {"r²SCAN+rVV10": "Fm-3m", "PBEsol": "Fm-3m", "LDA": "Fm-3m"}, "a_b_c_A": {"r²SCAN+rVV10": [4.085, 4.085, 4.085], "PBEsol": [4.072, 4.072, 4.072], "LDA": [4.04, 4.04, 4.04]}, "angles_deg": {"r²SCAN+rVV10": [90.0, 90.0, 90.0], "PBEsol": [90.0, 90.0, 90.0], "LDA": [90.0, 90.0, 90.0]}, "volume_per_formula_unit_A3": {"r²SCAN+rVV10": 68.15, "PBEsol": 67.52, "LDA": 65.93}, "mean_polar_shift_of_Ti_along_a_b_c_A": {"r²SCAN+rVV10": [0.0, 0.0, 0.0], "PBEsol": [0.0, 0.0, 0.0], "LDA": [0.0, 0.0, 0.0]}, "mean_angle_at_the_anions_that_join_octahedra_deg": {"r²SCAN+rVV10": 180.0, "PBEsol": 180.0, "LDA": 180.0}, "what_explains_them_in_r²SCAN+rVV10": {"by_element": {"Ba": {"mean_bond_A": 2.889, "shortest_bond_A": 2.889, "coordination": 12.0, "largest_shift_A": 0.0, "mean_PBEsol_born_charge_along_a_b_c_e": [2.76, 2.76, 2.76]}, "Zr": {"mean_bond_A": 2.103, "shortest_bond_A": 2.103, "coordination": 6.0, "largest_shift_A": 0.0, "mean_PBEsol_born_charge_along_a_b_c_e": [6.72, 6.72, 6.72]}, "Ti": {"mean_bond_A": 1.982, "shortest_bond_A": 1.982, "coordination": 6.0, "largest_shift_A": 0.0, "mean_PBEsol_born_charge_along_a_b_c_e": [6.62, 6.62, 6.62]}, "O": {"largest_shift_A": 0.06, "mean_PBEsol_born_charge_along_a_b_c_e": [-3.14, -3.14, -3.14]}}, "framework's_bonds": {"ideal": 48, "lost": 0, "new": 0}, "valence_edge": {"over_the_mean_potential_at_the_oxygen_cores_eV": 121.89, "elements'_shares": {"O": 0.99}}, "conduction_edge": {"over_the_mean_potential_at_the_oxygen_cores_eV": 124.7, "elements'_shares": {"Ti": 0.72, "Zr": 0.22}}}, "changes": {"from": "perovskite BaTiO₃, stress-free", "1000 over the mean static permittivity": {"r²SCAN+rVV10": -10.4, "PBEsol": -9.4, "LDA": 0.1, "methods_agree_on_the_sign": "too close to tell"}, "the gap, in eV": {"r²SCAN+rVV10": 0.07, "PBEsol": 0.06, "LDA": 0.27, "HSE06": 0.04, "dielectric-dependent hybrid": 0.1, "methods_agree_on_the_sign": "yes"}}, "r²SCAN+rVV10_structure": {"cell_A": [[8.169, 0.0, 0.0], [0.0, 8.169, 0.0], [0.0, 0.0, 8.169]], "fractional_positions": {"Ba": "0.0000 0.0000 0.0000; 0.0000 0.0000 0.5000; 0.0000 0.5000 0.0000; 0.0000 0.5000 0.5000; 0.5000 0.0000 0.0000; 0.5000 0.0000 0.5000; 0.5000 0.5000 0.0000; 0.5000 0.5000 0.5000", "Zr": "0.2500 0.2500 0.2500; 0.2500 0.7500 0.7500; 0.7500 0.2500 0.7500; 0.7500 0.7500 0.2500", "Ti": "0.2500 0.2500 0.7500; 0.2500 0.7500 0.2500; 0.7500 0.2500 0.2500; 0.7500 0.7500 0.7500", "O": "0.2500 0.2500 0.9926; 0.9926 0.2500 0.2500; 0.2500 0.9926 0.2500; 0.2500 0.2500 0.5074; 0.0074 0.2500 0.7500; 0.2500 0.0074 0.7500; 0.2500 0.7500 0.0074; 0.0074 0.7500 0.2500; 0.2500 0.5074 0.2500; 0.2500 0.7500 0.4926; 0.9926 0.7500 0.7500; 0.2500 0.4926 0.7500; 0.7500 0.2500 0.0074; 0.5074 0.2500 0.2500; 0.7500 0.0074 0.2500; 0.7500 0.2500 0.4926; 0.4926 0.2500 0.7500; 0.7500 0.9926 0.7500; 0.7500 0.7500 0.9926; 0.4926 0.7500 0.2500; 0.7500 0.4926 0.2500; 0.7500 0.7500 0.5074; 0.5074 0.7500 0.7500; 0.7500 0.5074 0.7500"}}, "run_times": ["a search with the learned potential PET-MAD, 3 runs (20 to 40 atoms): 70 to 105 s each on 16 vCPUs (AMD EPYC, Intel Xeon).", "PBEsol relaxation in VASP, 2 runs (40 atoms): 205 to 411 s each on 32 vCPUs (AMD EPYC, Intel Xeon).", "PBEsol forces on displaced atoms in VASP (40 atoms): 615 s on 32 vCPUs (AMD EPYC).", "r²SCAN+rVV10 relaxation in VASP (40 atoms): 1,856 s on 32 vCPUs (AMD EPYC).", "PBEsol permittivity and Born charges by perturbation theory in VASP, 2 runs (40 atoms): 1,823 to 2,298 s each on 32 vCPUs (AMD EPYC).", "r²SCAN+rVV10 forces on displaced atoms in VASP (40 atoms): 1,224 s on 32 vCPUs (Intel Xeon).", "r²SCAN+rVV10 relaxation under constant forces in VASP (40 atoms): 1,680 s on 32 vCPUs (AMD EPYC).", "r²SCAN+rVV10 levels on a fine mesh in VASP (40 atoms): 1,003 s on 32 vCPUs (AMD EPYC).", "PBEsol relaxation under constant forces in VASP (40 atoms): 242 s on 32 vCPUs (Intel Xeon).", "PBEsol levels on a fine mesh in VASP, 2 runs (40 atoms): 380 to 655 s each on 32 vCPUs (AMD EPYC, Intel Xeon).", "LDA relaxation in VASP (40 atoms): 588 s on 32 vCPUs (AMD EPYC).", "LDA forces on displaced atoms in VASP (40 atoms): 448 s on 32 vCPUs (AMD EPYC).", "LDA permittivity and Born charges by perturbation theory in VASP (40 atoms): 1,860 s on 32 vCPUs (Intel Xeon).", "LDA relaxation under constant forces in VASP (40 atoms): 360 s on 32 vCPUs (Intel Xeon).", "LDA levels on a fine mesh in VASP (40 atoms): 752 s on 32 vCPUs (AMD EPYC).", "HSE06 single point in VASP, 3 runs (20 to 40 atoms): 317 to 956 s each on 32 vCPUs (AMD EPYC).", "dielectric-dependent hybrid single point in VASP (40 atoms): 927 s on 32 vCPUs (AMD EPYC).", "PBEsol relaxation in VASP, 8 runs (20 atoms): 161 to 1,376 s each on 16 vCPUs (AMD EPYC, Intel Xeon).", "PBEsol forces on displaced atoms in VASP, 3 runs (20 atoms): 767 to 1,087 s each on 16 vCPUs (AMD EPYC).", "r²SCAN+rVV10 relaxation in VASP, 3 runs (20 atoms): 628 to 1,271 s each on 16 vCPUs (AMD EPYC, Intel Xeon).", "PBEsol permittivity and Born charges by perturbation theory in VASP, 2 runs (20 atoms): 784 to 1,120 s each on 16 vCPUs (AMD EPYC, Intel Xeon).", "r²SCAN+rVV10 forces on displaced atoms in VASP, 4 runs (20 atoms): 716 to 1,099 s each on 16 vCPUs (AMD EPYC).", "LDA relaxation in VASP, 2 runs (20 atoms): 174 to 296 s each on 16 vCPUs (AMD EPYC, Intel Xeon).", "LDA forces on displaced atoms in VASP, 2 runs (20 atoms): 508 to 547 s each on 16 vCPUs (AMD EPYC).", "PBEsol levels on a fine mesh in VASP, 2 runs (20 atoms): 147 to 291 s each on 16 vCPUs (AMD EPYC, Intel Xeon)."]}